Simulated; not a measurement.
{"formula": "CoNi5", "space_group": "Amm2", "property": "Bader charges", "method": {"name": "r²SCAN, with Bader's analysis of the density", "program": "our DFT code", "known_error": "In our tests on over 100 crystals, our DFT code's and VASP's mean charges of an element differed by 0.01 e in the median, and by about 0.3 e at most, in perchlorates, where our DFT code's match a calculation with all the electrons."}, "notes": ["Sites are numbered by element in the order of the structure's list, and are given only where an element's atoms differ by 0.05 e or more.", "A Bader charge is not an oxidation state: in a salt it's usually smaller, and in an alloy it also counts how the atoms share the space.", "Our own script averages the atoms' charges, and gives any maximum of the density on a bond between two like atoms of a non-metal or metalloid to those atoms.", "Electrons between the atoms, as in an electride, count as an atom's unless the density has a maximum there.", "The remaining notes are on the crystal's structure and ground state.", "r²SCAN puts the magnetic metals Cr, Fe and Co too low in energy beside many of their compounds, so one that has been made can seem unstable, most of all where that element is among its competing phases.", "r²SCAN can give a metal moments that are too large, or that the real one lacks, and can choose the wrong order."], "caution": "The crystal's structure or ground state is in some doubt; see the notes after the results.", "values": {"mean_charges_e": {"Co": 0.19, "Ni": -0.04}, "charges_of_unlike_sites_e": {"Ni1": -0.05, "Ni2": -0.04, "Ni3": -0.03, "Ni4": -0.07, "Ni5": 0.0}, "mean_basin_volumes_Å3": {"Co": 10.3, "Ni": 10.6}}, "structure": {"cell": {"a": 4.031, "b": 2.447, "c": 12.821}, "sites": [["Co", "2a", 0, 0, 0], ["Ni", "2a", 0, 0, 0.3334], ["Ni", "2a", 0, 0, 0.6655], ["Ni", "2b", 0.5, 0, 0.1089], ["Ni", "2b", 0.5, 0, 0.4416], ["Ni", "2b", 0.5, 0, 0.7749]], "relaxed_in": "r²SCAN", "starting_structure": "a calculated one from the Alexandria database"}, "ground_state": {"method": "r²SCAN", "program": "our DFT code", "energy_above_hull_meV_per_atom": 36, "magnetic_order": "ferromagnetic"}, "notes_on_the_results": {"notes": ["The remaining notes are on the crystal's structure and ground state.", "Another structure of this formula, one from Alexandria in space group P4/mmm, lies 30 meV per atom below the crystal."]}, "run_times": {"this_property": ["Our DFT code, r²SCAN single point with Bader charges (6 atoms, 1,440 k-points, spin-polarised): 3.5 min on 4 vCPUs (AMD EPYC)."]}}